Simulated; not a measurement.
{"formula": "MgSnBi2", "space_group": "I-42d", "property": "orbital make-up of the electronic states", "method": {"name": "r²SCAN+rVV10, with Löwdin's projections of the states", "program": "our DFT code", "known_error": "In our tests on 61 crystals, our DFT code and VASP agreed within 0.05 eV on a centre and 1 point on a share nine times in ten, but another choice of orbitals often changes a share by 10 to 60% of itself, and typically moves a centre by 0.1 eV, or by 0.3 for an early metal's d and 0.7 for a metal's p."}, "notes": ["Our DFT code projects the states on free atoms' orbitals, made orthogonal by Löwdin's method, and our own script averages over energy, so counts and shares are approximate.", "A shell's centre is the mean energy of the middle 80% of its filled states, over all its element's atoms, and its marks are the means around their 10% and 90% points. Its count includes its share of the bonds, so a formally empty shell has one too.", "Energies are from the Fermi level, and states are counted down to −17 eV. A shell may have gaps between its marks, so its centre is a mean and needn't be a level. Weight in a distant band can pull a mark far out, and the centre too.", "Densities of states are of both spins, and are converged to about 5%, except beside narrow peaks and in dips. Those at the Fermi level are averaged over about 0.1 eV, so beside a steep edge they take in its tail.", "The rest of the states lies in shells that aren't named, such as most elements' outer s, or in no orbital, as between the atoms. Most metals' empty p shells aren't projected on, so their neighbours' counts and shares take in part of that weight.", "These states are calculated without spin–orbit coupling, which would split Bi 6p and Sn 5p."], "caution": "The crystal's structure or ground state is in some doubt; see the notes after the results.", "structure": {"cell": {"a": 6.699, "c": 13.232}, "sites": [["Mg", "4a", 0, 0, 0], ["Sn", "4b", 0, 0, 0.5], ["Bi", "8d", 0.2453, 0.25, 0.125]], "relaxed_in": "r²SCAN+rVV10", "starting_structure": "a calculated one from the Alexandria database"}, "values": {"filled_shells": {"Sn 5s": {"electrons_per_atom": 1.4, "centre_eV": -7.47, "lower_mark_eV": -11.5, "upper_mark_eV": -5.9}, "Sn 5p": {"electrons_per_atom": 2.4, "centre_eV": null, "lower_mark_eV": null, "upper_mark_eV": -1.4}, "Bi 6s": {"electrons_per_atom": 1.8, "centre_eV": -10.92, "lower_mark_eV": -11.6, "upper_mark_eV": -7.7}, "Bi 6p": {"electrons_per_atom": 3.9, "centre_eV": -2.14, "lower_mark_eV": -4.8, "upper_mark_eV": -0.8}}, "states_at_the_fermi_level_per_eV_per_atom": 0.002, "mean_states_per_eV_per_atom_in_ranges_from_the_fermi_level": {"−1.5 to 0 eV": 0.5, "−0.3 to 0 eV": 0.061, "0 to 0.3 eV": 0.001, "0 to 1.5 eV": 0.31}, "shares_at_the_fermi_level_percent": {"Bi 6p": 90, "Sn 5p": 6, "Bi 6s": 1, "the rest": 3}, "states_at_the_fermi_level_per_eV_per_atom_of_its_element": {"Sn 5s": 0.0, "Sn 5p": 0.001, "Bi 6s": 0.0, "Bi 6p": 0.004}}, "ground_state": {"method": "r²SCAN+rVV10", "program": "our DFT code", "energy_above_hull_meV_per_atom": 99, "magnetic_order": "none"}, "notes_on_the_results": {"notes": ["Part of Sn 5p lies far down, among the s bands, which pull its lower mark down to −10.2 eV, and can pull its centre too, which comes out at −3.20 eV, so neither is given as a value.", "Within 1.5 eV of the Fermi level the density of states, per eV and atom and averaged over about 0.1 eV, is highest (0.78) at −0.75 eV. Unaveraged, it is under 0.002, as in a gap or a very light band, from about −0.07 to +0.23 eV.", "The remaining notes are on the crystal's structure and ground state.", "The ground state's bands, in r²SCAN+rVV10, touch or overlap only slightly, and that functional can close a real gap.", "Spin–orbit coupling takes the ground state's density of states at the Fermi level from 0.00 to 0.03 per eV per atom."]}, "run_times": {"this_property": ["Our DFT code, r²SCAN+rVV10 single point with density of states (8 atoms, 6×6×6 k-mesh, 11×11×11 k-mesh for the density of states): 34 s on 16 vCPUs (AMD EPYC)."]}}